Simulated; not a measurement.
{"series": "Zn(C2H5)* + H* → Zn* + C2H6*, on the clean faces of conductors", "what_changes": "the face", "about": "These values are gathered from the members' own records, and the series may have further members that aren't given here. A pair of members is compared in the methods that have both. The methods disagree on it if two put it in opposite orders, each by more than any stated margin, and it's otherwise too close to tell if one is within that margin. Signs are counted likewise. A percentage is null where the mean size is within the margin. Agreement between methods doesn't show that they're right.", "quantities": [{"quantity": "the reaction's energy, in eV", "methods_and_checks": ["Plane-wave PAW DFT. rev-vdW-DF2 made the structures and vibrations, from starts that learned potentials proposed, and r²SCAN+rVV10, optB88-vdW and RPBE are single points on those structures. optB88-vdW is close kin to rev-vdW-DF2, so their agreement shows little, and RPBE has no dispersion, so it binds large fragments too weakly. A star marks what is adsorbed. Each fragment is alone in its cell on a clean face, where a film that grows is crowded and rough. Energies are electronic, with no zero-point energy unless they say so. Against 9 binding energies of H, O and small molecules on Ru, Rh and Ir, derived from measurements, the mean absolute error was 0.33 eV (29% of the mean size) in rev-vdW-DF2, 0.49 (43%) in r²SCAN+rVV10, 0.33 (29%) in optB88-vdW and 0.29 (25%) in RPBE. In rev-vdW-DF2, all of them were too strong. RPBE's error is mostly that of NH₃ and two alkanes, which it binds too weakly or not at all. In rev-vdW-DF2, 7 differences between them of over 0.2 eV (0.61 on average) were 25% off, and 100% had the right sign. So rev-vdW-DF2 missed our pass mark (0.2 eV and 25%, with differences under 50% off and 85% right in sign). Trends between faces are barely tested. No measured case had a halogen, a precursor or a large ligand, or was on Mo or a compound. In all 26 whole reactions that were checked against tabulated enthalpies (of metal halides, carbonyls and RuO₄), all four methods put the way from the gaseous precursor to the film too far uphill, by a mean 1.6 to 1.9 eV a molecule (47% to 57% of the mean size). Their spread doesn't show this error, and how it's shared among the steps is unknown."], "members": [{"member": "Co(0001)", "rev-vdW-DF2": -0.04, "r²SCAN+rVV10": 0.12, "optB88-vdW": -0.1, "RPBE": 0.04}, {"member": "Cu(111)", "rev-vdW-DF2": -0.33, "r²SCAN+rVV10": -0.13, "optB88-vdW": -0.39, "RPBE": -0.25}, {"member": "Ir(111)", "rev-vdW-DF2": -0.07, "r²SCAN+rVV10": 0.03, "optB88-vdW": -0.09, "RPBE": 0.07}, {"member": "Mo(110)", "rev-vdW-DF2": -0.03, "r²SCAN+rVV10": 0.09, "optB88-vdW": -0.06, "RPBE": 0.08}, {"member": "Ni(111)", "rev-vdW-DF2": -0.02, "r²SCAN+rVV10": 0.06, "optB88-vdW": -0.1, "RPBE": 0.02}, {"member": "Pt(111)", "rev-vdW-DF2": -0.15, "r²SCAN+rVV10": -0.04, "optB88-vdW": -0.22, "RPBE": -0.04}, {"member": "Rh(111)", "rev-vdW-DF2": -0.15, "r²SCAN+rVV10": -0.06, "optB88-vdW": -0.22, "RPBE": 0.02}, {"member": "Ru(0001)", "rev-vdW-DF2": -0.11, "r²SCAN+rVV10": -0.02, "optB88-vdW": -0.17, "RPBE": 0.08}, {"member": "W(110)", "rev-vdW-DF2": 0.08, "r²SCAN+rVV10": 0.24, "optB88-vdW": 0.04, "RPBE": 0.2}], "agreement": {"margin": 0.05, "all methods but RPBE": {"on_each_member's_sign": {"agree": 2, "disagree": 3, "too_close_to_tell": 4}, "on_each_pair's_order": {"agree": 26, "disagree": 0, "too_close_to_tell": 10}}, "all methods": {"on_each_member's_sign": {"agree": 1, "disagree": 5, "too_close_to_tell": 3}, "on_each_pair's_order": {"agree": 20, "disagree": 1, "too_close_to_tell": 15}}, "r²SCAN+rVV10 against rev-vdW-DF2": {"on_each_member's_sign": {"agree": 3, "disagree": 0, "too_close_to_tell": 6}, "on_each_pair's_order": {"agree": 26, "disagree": 0, "too_close_to_tell": 10}, "mean_difference": 0.123, "mean_absolute_difference_as_percent_of_the_mean_size": 113.3, "mean_absolute_difference_in_changes_between_members_as_percent_of_their_mean_size": 36.3}, "optB88-vdW against rev-vdW-DF2": {"on_each_member's_sign": {"agree": 5, "disagree": 0, "too_close_to_tell": 4}, "on_each_pair's_order": {"agree": 26, "disagree": 0, "too_close_to_tell": 10}, "mean_difference": -0.0544, "mean_absolute_difference_as_percent_of_the_mean_size": 50.0, "mean_absolute_difference_in_changes_between_members_as_percent_of_their_mean_size": 17.9}, "RPBE against rev-vdW-DF2": {"on_each_member's_sign": {"agree": 2, "disagree": 2, "too_close_to_tell": 5}, "on_each_pair's_order": {"agree": 20, "disagree": 1, "too_close_to_tell": 15}, "mean_difference": 0.116, "mean_absolute_difference_as_percent_of_the_mean_size": 106.1, "mean_absolute_difference_in_changes_between_members_as_percent_of_their_mean_size": 42.7}}}, {"quantity": "the barrier, as the rise from the reactants to the highest of them, the top and the products, in eV", "methods_and_checks": ["Plane-wave PAW DFT. rev-vdW-DF2 made the structures and vibrations, from starts that learned potentials proposed, and r²SCAN+rVV10, optB88-vdW and RPBE are single points on those structures. optB88-vdW is close kin to rev-vdW-DF2, so their agreement shows little, and RPBE has no dispersion, so it binds large fragments too weakly. A star marks what is adsorbed. Each fragment is alone in its cell on a clean face, where a film that grows is crowded and rough. Energies are electronic, with no zero-point energy unless they say so. Against 15 barriers of small molecules on Ru, Rh, Ir and NiAl, derived from measurements (three are those of functionals that match molecular beams, one of them RPBE), the mean absolute error was 0.41 eV (46% of the mean size) in rev-vdW-DF2, 0.50 (55%) in r²SCAN+rVV10, 0.35 (39%) in optB88-vdW and 0.16 (18%) in RPBE. On average rev-vdW-DF2 put the 7 from the gas 0.56 eV (77%) too low, the 5 splittings on the surface 0.29 eV (31%) too low and the 3 recombinations 0.28 eV (22%) too high. In rev-vdW-DF2, 29 differences between them of over 0.2 eV (0.87 on average) were 58% off, and 86% had the right sign. So rev-vdW-DF2 missed our pass mark (0.2 eV and 25%, with differences under 50% off and 85% right in sign). RPBE met it. Trends between faces are barely tested. No measured case had a halogen, a precursor or a large ligand, or was on Mo or a silicide. In all 26 whole reactions that were checked against tabulated enthalpies (of metal halides, carbonyls and RuO₄), all four methods put the way from the gaseous precursor to the film too far uphill, by a mean 1.6 to 1.9 eV a molecule (47% to 57% of the mean size). Their spread doesn't show this error, and how it's shared among the steps is unknown."], "members": [{"member": "Co(0001)", "rev-vdW-DF2": 1.53, "r²SCAN+rVV10": 1.62, "optB88-vdW": 1.56, "RPBE": 1.77}, {"member": "Cu(111)", "rev-vdW-DF2": 1.45, "r²SCAN+rVV10": 1.54, "RPBE": 1.67}, {"member": "Ir(111)", "rev-vdW-DF2": 1.02, "r²SCAN+rVV10": 1.03, "optB88-vdW": 1.08, "RPBE": 1.22}, {"member": "Mo(110)", "note": "On the lowest proposed path DFT couldn't converge this step's saddle, so the barrier is only an estimate, which may be too high or too low.", "r²SCAN+rVV10": 0.96, "optB88-vdW": 1.1, "RPBE": 1.54}, {"member": "Ni(111)", "rev-vdW-DF2": 1.41, "r²SCAN+rVV10": 1.46, "optB88-vdW": 1.44, "RPBE": 1.62}, {"member": "Pt(111)", "rev-vdW-DF2": 0.89, "r²SCAN+rVV10": 0.9, "optB88-vdW": 0.9, "RPBE": 1.05}, {"member": "Rh(111)", "rev-vdW-DF2": 1.17, "r²SCAN+rVV10": 1.2, "optB88-vdW": 1.19, "RPBE": 1.38}, {"member": "Ru(0001)", "rev-vdW-DF2": 1.32, "r²SCAN+rVV10": 1.35, "optB88-vdW": 1.35, "RPBE": 1.58}, {"member": "W(110)", "r²SCAN+rVV10": 1.57, "optB88-vdW": 1.53, "RPBE": 1.73}]}]}